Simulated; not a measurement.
{"formula": "Sr2SnSb4", "space_group": "P-4m2", "property": "Mössbauer parameters", "of": {"nucleus": "119Sn"}, "method": {"name": "r²SCAN+rVV10", "program": "dft", "known_error": "In our tests its isomer shifts missed 27 measured ones by 0.12 mm/s on average, and its splittings were typically a quarter off, and too large for tin(II)."}, "notes": ["The parameters are for atoms at rest. Velocities are for the γ ray of 23.87 keV. The splitting has the sign of eQVzz, for the excited level's tabulated quadrupole moment Q of −132 mb (Stone, IAEA, INDC(NDS)-0833, 2021).", "The isomer shift is against CaSnO₃ or SnO₂, from the density at the nucleus by a straight line that is fitted to the measured shifts of 27 sites. How well it ranks similar crystals hasn't been tested.", "Spin–orbit coupling is left out, which can move the gradients at and beside Sn and Sb. In our tests it moved some heavy elements' by next to nothing, and Bi's in Bi₂Se₃ by over half."], "structure": {"cell": {"a": 4.417, "c": 11.617}, "sites": [["Sr", "2g", 0, 0.5, 0.2744], ["Sn", "1a", 0, 0, 0], ["Sb", "1c", 0.5, 0.5, 0.5], ["Sb", "1d", 0, 0, 0.5], ["Sb", "2g", 0, 0.5, 0.8443]], "relaxed_in": "r²SCAN+rVV10", "starting_structure": "a calculated one from the Alexandria database"}, "values": {"sites": {"Sn": {"isomer_shift_mm_per_s": 1.92, "quadrupole_splitting_mm_per_s": -0.01, "Vzz_1e21_V_per_m2": 0.179, "asymmetry": 0, "Vzz_axis": "along c"}}}, "ground_state": {"method": "r²SCAN+rVV10", "program": "dft", "energy_above_hull_meV_per_atom": 63, "magnetic_order": "none"}, "notes_on_the_results": {"notes": ["By Löwdin's projections, Sn's valence shell holds 1.35 s and 2.44 p electrons, of which the p orbital along the axis of Vzz holds 0.80 electrons, and the two across it 0.82 each on average. These counts move charge from anions to cations, so they compare only between sites with like neighbours, and to about 0.03 electron. In our tests an imbalance of under 0.2 electron followed the gradient poorly. In a few test crystals an s electron was worth about +3.6 mm/s of shift, and a p electron −0.4."]}, "run_times": {"this_property": ["r²SCAN+rVV10 single point with electric field gradients, 2 runs (7 atoms): 18 s (800 k-points) and 22 s (1,690 k-points) on 16 vCPUs (Intel Xeon).", "r²SCAN+rVV10 single point (7 atoms, 384 k-points): 42 s on 4 vCPUs (Intel Xeon).", "Together these used 13 vCPU-minutes."]}}